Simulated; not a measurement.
{"material": "amorphous SiO₂/largely crystalline HfO₂ with an oxide layer of 50% B and 50% Dy", "family": "dipole layers between amorphous silica and largely crystalline hafnia", "design": {"dopant": "B", "codopant": "Dy", "share": 50}, "added_cations_1e14_per_cm2": {"B": 3.63, "Dy": 3.63}, "method": "Learned potentials made this structure. NEP89 quenched the two films, and PET-MAD relaxed them, and then, with every mass set to 25 u, melted the middle of the stack at 5000 K, held it at 3200 K for 4.5 ps, cooled it to 1400 K in 9 ps and then to 100 K, and relaxed it. r²SCAN in our DFT code at 500 eV (PAW, Γ point, dipole correction) then relaxed it for up to 12 steps, towards 0.12 eV/Å. Atoms tagged 0 stayed where the potentials put them, and those tagged 2 moved as one body. The undoped stacks' and crystalline oxides' values were calculated beforehand in our DFT code, with the same PAW files. A threshold shift is the vacuum step of a blank, which is the same stack with a layer of HfO₂, less this stack's. The learned potential is poor for open 4f shells, so it melted Y in place of Dy, and only the DFT relaxation tells the two apart. There Dy is trivalent, with its 4f electrons held in the core, so their levels are left out of the gap.", "check_against_measurements": "This method missed its check: for six elements, differences between mean shifts were 0.32 V off, where 0.25 was allowed and predicting no change gives 0.44. That supports a large change's direction, and not its size. The other quantities are unchecked. No measured shift was compared for B. Measured with Dy alone, in other stacks: about −0.25 V from a 1 nm cap, of which an unknown share reached the interface (Van Elshocht et al., Journal of Vacuum Science and Technology B 27, 209, 2009).", "limits": "There is no silicon channel, gate metal or fixed charge, and the layer was put at the interface by hand. The potentials have no explicit long-range electrostatics. PET-MAD's energies favour large dipoles more than r²SCAN's do, so it probably exaggerates differences between layers. The slab's free faces can set its gap. The melt's height is fixed by an assumed volume for each oxide, which the added thickness mostly repeats.", "note": "This is one small glass. Its step scatters from glass to glass by 0.6 to 1.2 V, depending on the layer, so only the mean of many is a prediction. A state's shares are as our DFT code divides it among the atoms, and another division would give other shares.", "caution": "Some of these results are doubtful; see the notes after them.", "zero_of_the_shifts": "The blank only adds HfO₂ to HfO₂, which should shift nothing, yet its vacuum step lies 0.26 ± 0.05 V from that of the stack with no layer, for an unknown cause. So the zero of these shifts is unsure by about that much, and those from the blank were mostly more negative than the measured ones.", "threshold_shift_of_all_cells_V": {"mean": -0.361, "standard_error": 0.077, "cells": 128, "mean_from_the_stack_with_no_layer": -0.097}, "r2SCAN": {"vacuum_step_hafnia_less_silica_eV": -2.95, "slab_gap_eV": 3.407, "highest_filled_state_shares": {"O": 0.96, "Si": 0.03, "Hf": 0.0, "Dy": 0.01, "B": 0.0}, "lowest_empty_state_shares": {"O": 0.4, "Si": 0.0, "Hf": 0.6, "Dy": 0.0, "B": 0.0}, "threshold_shift_V": 2.034, "largest_force_left_eV_per_angstrom": 0.112, "dopants": {"B": {"effective_coordination_number": 2.94, "oxygen_bond_angstrom": 1.375, "share_of_its_oxygens_on_Si": 0.17, "share_of_its_oxygens_on_Hf": 0.75}, "Dy": {"effective_coordination_number": 4.15, "oxygen_bond_angstrom": 2.188, "share_of_its_oxygens_on_Si": 0.39, "share_of_its_oxygens_on_Hf": 0.56}}, "Si_O_Si_bridges": 42, "oxygens_on_one_Si": 12, "O_O_bonds": 0}, "structure_from_the_learned_potentials": {"cell_angstrom": [10.5, 10.5, 30.0], "elements": "O O O O O O O O O O Si O O Si O Si O Si Si Si O O Si O Si Si O O O O O O O O O Si Si Si Si O O O O Si Si Si Si O O O O O O Si O Si Si Si O Si Si O O O Si O O O O O O O O O Hf O O Hf O O O O Hf Hf O Hf Hf O O O O O O O Hf Hf Hf O O O Hf O O O O Hf O O O O O Hf Hf O O O O Hf O O O Hf Hf O O Hf Hf O O O Hf O Hf O O Hf Hf O Hf O Hf O O O O O O Dy O O O O Dy Dy Dy B O B B O O O O B", "tags": "11111101011001100110110011000111111010000000110010101101010001010100000021221212222211112112111112211221111222121222221121212211222221111121221111111111111111111111", "positions_angstrom": [[2.48, 5.31, 13.17], [3.498, 9.105, 12.338], [9.285, 9.96, 11.286], [0.844, 9.615, 12.912], [9.86, 3.437, 10.602], [0.966, 4.711, 15.508], [4.453, 9.65, 7.258], [5.884, 9.535, 13.384], [8.537, 1.467, 6.809], [9.714, 5.928, 11.56], [3.923, 5.102, 12.399], [7.376, 3.233, 5.496], [0.946, 4.693, 7.498], [2.422, 9.956, 13.245], [5.581, 0.032, 11.009], [6.876, 3.673, 9.42], [5.668, 2.308, 7.021], [2.74, 2.54, 12.934], [0.713, 2.514, 10.742], [7.638, 4.477, 6.537], [7.59, 4.658, 10.476], [6.963, 2.11, 9.92], [7.037, 1.801, 6.281], [3.736, 7.984, 9.317], [9.69, 9.61, 12.845], [10.279, 10.294, 10.077], [4.227, 7.091, 6.91], [0.634, 2.072, 7.089], [2.06, 8.692, 7.391], [1.38, 5.534, 18.999], [10.02, 8.052, 20.586], [4.001, 5.797, 10.902], [6.335, 8.028, 20.694], [0.826, 0.869, 10.771], [0.367, 6.646, 13.832], [10.15, 5.696, 7.522], [9.461, 6.568, 13.031], [1.544, 3.213, 7.827], [5.978, 0.838, 9.668], [6.539, 0.26, 5.904], [0.088, 8.867, 9.224], [5.784, 6.479, 8.887], [7.687, 3.846, 8.035], [4.573, 2.698, 8.147], [5.113, 9.305, 12.0], [4.779, 6.997, 10.11], [0.469, 8.68, 7.642], [9.09, 5.178, 6.396], [5.54, 7.926, 11.203], [5.279, 3.87, 9.062], [3.929, 3.447, 12.29], [10.352, 9.984, 6.866], [1.37, 2.952, 12.159], [6.583, 6.689, 19.794], [9.738, 0.863, 8.996], [1.543, 5.734, 14.408], [5.798, 6.813, 7.279], [9.212, 4.932, 10.414], [4.536, 1.378, 9.103], [9.944, 0.983, 7.396], [3.575, 8.362, 7.728], [9.044, 8.124, 12.975], [6.461, 5.6, 6.45], [2.721, 2.777, 14.556], [6.073, 9.755, 7.121], [2.91, 0.956, 12.814], [9.519, 5.755, 9.015], [6.605, 8.215, 6.969], [3.15, 3.108, 7.486], [6.627, 10.364, 8.537], [1.504, 2.949, 9.415], [10.481, 7.232, 7.124], [4.715, 1.366, 22.686], [8.635, 1.852, 19.318], [1.213, 8.088, 24.076], [1.21, 9.342, 22.493], [9.878, 0.212, 20.671], [6.462, 5.503, 22.976], [6.492, 0.28, 16.98], [1.215, 6.616, 22.688], [6.461, 4.128, 24.446], [8.209, 9.344, 22.493], [9.962, 5.505, 22.976], [4.714, 2.836, 24.078], [2.441, 6.845, 15.289], [2.556, 1.664, 18.44], [1.328, 9.125, 20.126], [4.593, 1.356, 19.33], [8.212, 6.619, 22.686], [9.949, 5.266, 20.858], [3.082, 5.09, 20.866], [1.216, 4.09, 22.496], [9.128, 4.686, 18.548], [3.645, 2.287, 16.705], [1.216, 3.953, 20.37], [10.045, 6.478, 19.158], [3.392, 6.177, 19.118], [2.964, 1.688, 24.504], [2.962, 4.129, 24.454], [5.423, 6.588, 18.721], [8.214, 9.006, 20.464], [9.958, 1.69, 24.503], [2.964, 6.94, 24.504], [6.239, 2.468, 15.235], [4.87, 9.268, 18.463], [6.66, 1.227, 18.852], [10.028, 2.647, 20.894], [6.462, 9.38, 24.451], [8.213, 1.371, 22.677], [4.713, 6.618, 22.684], [2.986, 7.942, 20.121], [9.96, 0.254, 22.977], [4.566, 3.284, 20.449], [6.461, 6.937, 24.503], [9.962, 6.939, 24.502], [4.719, 9.343, 22.491], [4.71, 4.091, 22.495], [2.962, 0.254, 22.976], [2.847, 10.407, 20.876], [1.853, 10.304, 18.448], [1.212, 1.366, 22.693], [5.21, 3.697, 16.734], [4.714, 8.088, 24.076], [0.587, 8.025, 18.326], [2.963, 9.381, 24.445], [8.212, 2.838, 24.072], [6.57, 8.87, 17.571], [6.788, 5.368, 20.689], [8.213, 4.096, 22.49], [6.467, 1.687, 24.501], [8.212, 8.088, 24.077], [9.961, 4.131, 24.447], [6.465, 0.251, 22.975], [4.181, 4.205, 18.689], [0.97, 2.866, 18.657], [8.294, 3.81, 20.264], [4.619, 9.621, 20.359], [6.525, 2.779, 20.544], [1.212, 2.839, 24.08], [2.541, 9.752, 14.855], [2.963, 5.501, 22.981], [9.958, 9.381, 24.448], [6.477, 0.043, 20.783], [6.527, 2.992, 17.988], [2.683, 2.531, 20.427], [8.588, 2.856, 15.628], [3.232, 7.235, 17.359], [6.996, 0.213, 14.747], [7.934, 9.862, 18.735], [8.339, 5.762, 13.8], [8.963, 0.018, 13.946], [4.261, 5.451, 16.136], [6.534, 6.409, 14.572], [1.867, 8.864, 16.624], [10.296, 3.465, 16.755], [2.549, 2.263, 15.788], [7.972, 7.239, 19.041], [9.572, 1.506, 20.262], [7.334, 3.297, 15.499], [1.432, 1.815, 16.413], [6.863, 4.594, 15.853], [6.791, 8.292, 15.768], [5.098, 5.685, 13.279], [3.364, 6.442, 16.231]]}, "structure_after_r2SCAN": {"cell_angstrom": [10.5, 10.5, 30.0], "elements": "O O O O O O O O O O Si O O Si O Si O Si Si Si O O Si O Si Si O O O O O O O O O Si Si Si Si O O O O Si Si Si Si O O O O O O Si O Si Si Si O Si Si O O O Si O O O O O O O O O Hf O O Hf O O O O Hf Hf O Hf Hf O O O O O O O Hf Hf Hf O O O Hf O O O O Hf O O O O O Hf Hf O O O O Hf O O O Hf Hf O O Hf Hf O O O Hf O Hf O O Hf Hf O Hf O Hf O O O O O O Dy O O O O Dy Dy Dy B O B B O O O O B", "tags": "11111101011001100110110011000111111010000000110010101101010001010100000021221212222211112112111112211221111222121222221121212211222221111121221111111111111111111111", "positions_angstrom": [[2.73, 5.213, 13.122], [3.634, 9.017, 12.254], [9.324, 9.88, 11.281], [0.996, 9.482, 12.79], [9.857, 3.401, 10.62], [1.346, 4.657, 15.481], [4.453, 9.65, 7.258], [6.03, 9.422, 13.336], [8.537, 1.467, 6.809], [9.914, 5.895, 11.474], [4.114, 4.99, 12.27], [7.376, 3.233, 5.496], [0.946, 4.693, 7.498], [2.553, 9.918, 13.074], [5.648, 0.024, 11.02], [6.876, 3.673, 9.42], [5.668, 2.308, 7.021], [2.875, 2.473, 12.752], [0.724, 2.507, 10.74], [7.638, 4.477, 6.537], [7.622, 4.651, 10.481], [6.96, 2.112, 9.93], [7.037, 1.801, 6.281], [3.736, 7.984, 9.317], [9.85, 9.506, 12.786], [10.283, 10.287, 10.059], [4.227, 7.091, 6.91], [0.634, 2.072, 7.089], [2.06, 8.692, 7.391], [1.929, 5.484, 18.78], [10.569, 7.982, 20.387], [4.051, 5.795, 10.855], [6.881, 7.965, 20.459], [0.802, 0.865, 10.788], [0.614, 6.548, 13.784], [10.15, 5.696, 7.522], [9.719, 6.469, 12.966], [1.544, 3.213, 7.827], [5.978, 0.838, 9.668], [6.539, 0.26, 5.904], [0.088, 8.867, 9.224], [5.784, 6.479, 8.887], [7.687, 3.846, 8.035], [4.573, 2.698, 8.147], [5.239, 9.246, 11.951], [4.803, 7.007, 10.079], [0.469, 8.68, 7.642], [9.09, 5.178, 6.396], [5.658, 7.886, 11.146], [5.279, 3.87, 9.062], [4.048, 3.354, 12.058], [10.352, 9.984, 6.866], [1.447, 2.944, 12.135], [7.133, 6.63, 19.556], [9.738, 0.863, 8.996], [1.826, 5.681, 14.344], [5.798, 6.813, 7.279], [9.248, 4.908, 10.394], [4.536, 1.378, 9.103], [9.944, 0.983, 7.396], [3.575, 8.362, 7.728], [9.233, 8.013, 12.99], [6.461, 5.6, 6.45], [3.042, 2.648, 14.378], [6.073, 9.755, 7.121], [2.985, 0.894, 12.547], [9.519, 5.755, 9.015], [6.605, 8.215, 6.969], [3.15, 3.108, 7.486], [6.627, 10.364, 8.537], [1.504, 2.949, 9.415], [10.481, 7.232, 7.124], [5.296, 1.307, 22.458], [9.202, 1.811, 19.067], [1.794, 8.028, 23.847], [1.791, 9.282, 22.264], [10.423, 0.167, 20.443], [7.042, 5.444, 22.747], [6.977, 0.204, 16.759], [1.796, 6.557, 22.459], [7.042, 4.069, 24.217], [8.79, 9.284, 22.264], [10.543, 5.446, 22.747], [5.295, 2.777, 23.849], [2.738, 6.822, 15.178], [3.093, 1.593, 18.272], [1.891, 9.043, 19.936], [5.147, 1.275, 19.135], [8.793, 6.56, 22.457], [10.528, 5.211, 20.642], [3.672, 5.052, 20.637], [1.797, 4.031, 22.267], [9.647, 4.621, 18.357], [4.089, 2.178, 16.482], [1.787, 3.903, 20.15], [10.588, 6.417, 18.943], [3.927, 6.13, 18.86], [3.545, 1.629, 24.275], [3.543, 4.07, 24.225], [5.968, 6.482, 18.492], [8.765, 8.962, 20.213], [10.539, 1.631, 24.274], [3.545, 6.881, 24.275], [6.651, 2.454, 15.007], [5.438, 9.186, 18.261], [7.204, 1.168, 18.602], [10.58, 2.586, 20.683], [7.043, 9.321, 24.222], [8.794, 1.312, 22.448], [5.294, 6.559, 22.456], [3.542, 7.87, 19.911], [10.541, 0.194, 22.748], [5.134, 3.228, 20.218], [7.042, 6.878, 24.274], [10.543, 6.88, 24.273], [5.3, 9.284, 22.262], [5.291, 4.032, 22.266], [3.543, 0.195, 22.747], [3.414, 10.336, 20.668], [2.392, 10.236, 18.292], [1.792, 1.307, 22.464], [5.605, 3.651, 16.523], [5.295, 8.028, 23.847], [1.089, 7.979, 18.129], [3.544, 9.322, 24.216], [8.793, 2.778, 23.843], [7.116, 8.786, 17.332], [7.356, 5.325, 20.476], [8.794, 4.036, 22.261], [7.048, 1.628, 24.272], [8.793, 8.029, 23.848], [10.542, 4.072, 24.218], [7.046, 0.192, 22.746], [4.667, 4.123, 18.466], [1.511, 2.792, 18.5], [8.849, 3.75, 20.056], [5.19, 9.558, 20.132], [7.094, 2.722, 20.314], [1.793, 2.78, 23.851], [2.75, 9.817, 14.676], [3.544, 5.442, 22.752], [10.538, 9.322, 24.219], [7.066, -0.018, 20.555], [6.963, 2.906, 17.741], [3.253, 2.474, 20.246], [8.985, 2.944, 15.445], [3.738, 7.287, 17.154], [7.21, 0.235, 14.534], [8.504, 9.812, 18.481], [8.619, 5.592, 13.684], [9.195, -0.051, 13.902], [4.538, 5.37, 15.989], [6.819, 6.381, 14.284], [2.31, 8.862, 16.471], [10.703, 3.318, 16.62], [2.948, 2.132, 15.609], [8.517, 7.183, 18.808], [10.131, 1.459, 20.024], [7.723, 3.324, 15.276], [1.864, 1.683, 16.29], [7.173, 4.599, 15.636], [7.18, 8.175, 15.562], [5.36, 5.468, 13.115], [3.72, 6.425, 16.064]]}, "notes_on_the_results": {"known_limit": "Where our DFT code holds a lanthanide's 4f shell in the core, it uses pslibrary's PAW files with an added f projector. That projector was set by agreement with VASP, so a repeat in VASP isn't wholly independent. "}, "run_times": ["melt and quench of 2 cells with the learned potential PET-MAD, 64 runs (164 atoms): 2,063 to 5,415 s each on 4 vCPUs (AMD EPYC, Intel Xeon).", "r²SCAN relaxation in our DFT code, 128 runs (164 atoms): 121 to 945 s each on 16 vCPUs (AMD EPYC, Intel Xeon).", "HSE06 single point in our DFT code, 4 runs (164 atoms): 488 to 1,310 s each on 16 vCPUs (AMD EPYC, Intel Xeon)."]}